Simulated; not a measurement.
{"formula": "MgTa2(P2O7)3", "space_group": "P2_1/c", "property": "relaxed structure and formation energy", "method": {"name": "r²SCAN", "program": "dft", "known_error": "On oxides and halides in our tests, it missed measured formation enthalpies by 0.07 eV per atom and volumes by 1% on average. Its competing phases and elements may have used any of our builds. Put on one zero, their energies agreed within 0.13 meV per atom in nine of ten, but about one magnetic run in fifty ended in another state."}, "notes": ["A learned potential took the relaxation's first steps, and DFT finished it. No distortion of lower symmetry was looked for, except any that an order of spins or orbitals brings, so the crystal may be unstable against one.", "The values with spin–orbit coupling rest on a further run, with no atom moved. All the others leave it out.", "The hull is built from a list of measured and predicted phases of these elements, in the same method. Most of those were relaxed by a learned potential and then loosely by DFT, which in a few left the potential's cell as it was.", "In our tests the cohesive energies of 22 transition metals missed by 0.4 eV per atom on average, and a compound carries its elements' errors in proportion.", "A label such as P1 counts that element's sites, in the structure's order.", "The formation energy is relative to hcp Mg, bcc Ta, black P (measured enthalpies usually start from red P or else from white P, which lies higher) and O₂ molecules.", "Our list of phases has no other structure of this formula, so none was compared.", "In a wide-gap oxide of Ti, V, Nb, Ta, Mo or W, the gap in r²SCAN is typically 0 to 15% below the measured edge of absorption, by our tests.", "With spin–orbit coupling a gap in r²SCAN is usually too narrow, so it needn't be nearer the real one than the gap without."], "caution": "Some of these results are doubtful; see the notes after them.", "structure": {"cell": {"a": 6.541, "b": 7.945, "c": 16.662, "beta": 112.23}, "sites": [["Mg", "2a", 0, 0, 0], ["Ta", "4e", 0.2964, 0.0217, 0.3333], ["P", "4e", 0.1782, 0.6036, 0.3384], ["P", "4e", 0.2053, 0.1165, 0.5181], ["P", "4e", 0.4479, 0.6076, 0.6649], ["O", "2c", 0, 0, 0.5], ["O", "4e", -0.0048, 0.0756, 0.2544], ["O", "4e", 0.135, 0.5056, 0.405], ["O", "4e", 0.168, 0.2155, 0.0466], ["O", "4e", 0.2025, 0.7048, 0.8542], ["O", "4e", 0.2403, 0.1117, 0.4316], ["O", "4e", 0.2705, 0.6317, 0.5795], ["O", "4e", 0.3653, 0.5753, 0.7386], ["O", "4e", 0.3882, 0.2441, 0.3072], ["O", "4e", 0.4062, 0.5554, 0.3305], ["O", "4e", 0.3989, 0.0232, 0.5866]], "relaxed_in": "r²SCAN", "before_relaxation": {"source": "a guess, made by putting other elements into another crystal's structure, and relaxing or resizing it with learned potentials", "space_group": "P2_1/c", "cell": {"a": 6.61, "b": 8.012, "c": 16.836, "beta": 112.55}, "sites": [["Mg", "2a", 0, 0, 0], ["Ta", "4e", 0.3018, 0.0184, 0.3335], ["P", "4e", 0.1748, 0.6033, 0.3381], ["P", "4e", 0.203, 0.1154, 0.5149], ["P", "4e", 0.452, 0.6071, 0.6662], ["O", "2c", 0, 0, 0.5], ["O", "4e", 0.0049, 0.0728, 0.2523], ["O", "4e", 0.1372, 0.5121, 0.4069], ["O", "4e", 0.1663, 0.2163, 0.0413], ["O", "4e", 0.2035, 0.7062, 0.851], ["O", "4e", 0.2342, 0.1053, 0.4288], ["O", "4e", 0.2691, 0.6243, 0.5826], ["O", "4e", 0.38, 0.5755, 0.7419], ["O", "4e", 0.3934, 0.2406, 0.3103], ["O", "4e", 0.3971, 0.5514, 0.3284], ["O", "4e", 0.3984, 0.0259, 0.5835]]}}, "values": {"formation_energy_eV_per_atom": -2.617, "energy_above_hull_meV_per_atom": 0, "cohesive_energy_eV_per_atom": 5.87, "band_gap_eV": 4.16, "gap_is_direct": false, "least_direct_gap_eV": 4.19, "density_g_per_cm3": 3.76, "volume_Å3_per_atom": 13.36, "magnetic_order": "none", "formation_energy_with_spin_orbit_eV_per_atom": -2.616, "band_gap_with_spin_orbit_eV": 4.05, "least_direct_gap_with_spin_orbit_eV": 4.09, "dimensions_of_bonding": 3, "is_polar": false, "nearest_neighbours_Å": {"P–O": 1.47, "Ta–O": 1.95, "Mg–O": 2.02}, "neighbours": {"Mg": "6 O (2 at 2.02, 2 at 2.05 and 2 at 2.08 Å) [MgO₆ octahedron]", "Ta": "6 O at 1.95 to 1.98 Å [TaO₆ octahedron]", "P1, P2 and P3": "4 O at 1.47 to 1.59 Å", "O1": "2 P at 1.56 Å (180° apart)", "O2, O5, O6, O8, O9 and O11": "1 P at 1.54 to 1.55 Å and 1 Ta at 1.95 to 1.98 Å (P–O–Ta 149 to 165°)", "O3, O4 and O7": "1 P at 1.47 Å and 1 Mg at 2.02 to 2.08 Å", "O10": "2 P at 1.59 Å (139° apart)"}, "lowest_mixture_of_other_formulas": [{"formula": "MgP4O11", "space_group": "P2_1/c", "share_of_atoms": 0.533, "formation_energy_eV_per_atom": -2.403, "structure_is_from": "the Materials Project"}, {"formula": "TaO(PO4)", "space_group": "Pnma", "share_of_atoms": 0.467, "formation_energy_eV_per_atom": -2.812, "structure_is_from": "the Materials Project"}], "energy_above_that_mixture_meV_per_atom": -23}, "notes_on_the_results": {"notes": ["Through its 6 O, Mg shares corners with 6 P. Through its 6 O, Ta shares corners with 6 P. Through its 4 O, each P shares corners with 1 Mg, 2 Ta and 1 P (P–O–P 139 to 180°).", "The relaxed crystal is itself among the listed phases, one built by analogy with a form of MnTa₂P₆O₂₁.", "No moments survive from a start with parallel spins.", "The band gap is indirect, from the zone-boundary point k = (0.5, 0.5, −0.5) to Γ. The least direct gap lies at a point near k = (0.36, 0.03, −0.41). Here k is in the reciprocal axes of the conventional cell.", "Its band edges weren't searched for again with spin–orbit coupling, so its gap with that may be too wide."]}, "run_times": {"relaxation_and_ground_state": ["The learned potential PET-MAD, first guess at the structure, which DFT may not use (60 atoms): 36 s on 4 vCPUs (AMD EPYC).", "r²SCAN single point, 2 runs (60 atoms): 17 s (12 k-points, spin-polarised) and 19 s (48 k-points) on 16 vCPUs (AMD EPYC).", "r²SCAN single point (60 atoms, 8 k-points): 21 s on 4 vCPUs (AMD EPYC).", "r²SCAN relaxation (60 atoms, 12 k-points, 6 steps): 20 s on 16 vCPUs (AMD EPYC).", "r²SCAN single point with band energies, 3 runs (60 atoms, 12 k-points): from 19 s (bands at 15 k-points) to 26 s (bands at 34 k-points) on 16 vCPUs (AMD EPYC), summing to 69 s.", "r²SCAN+SOC single point with band energies (60 atoms, 8 k-points, bands at 14 k-points): 47 s on 16 vCPUs (AMD EPYC).", "Together these used 50 vCPU-minutes."]}}